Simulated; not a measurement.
{"reaction": "[Zr(C₂H₄NO₂)(OH)₃(H₂O)] + C₂H₅NO₂ ⇌ [Zr(C₂H₄NO₂)₂(OH)₂(H₂O)₂]", "what": "Exchange of hydroxide, oxide or water for C₂H₅NO₂, to give Zr(IV) with 2 × glycinate, at a net charge of 0", "ligand": {"name": "glycinate", "as_a_neutral_molecule": "C₂H₅NO₂", "SMILES_without_its_movable_protons,_and_with_its_donors_numbered": "[NH2:1]CC([O-:2])=[O:3]"}, "about": "An equilibrium in water at 25 °C and infinite dilution, of the sort that decides what wet etches, cleans and polishes dissolve and keep in solution. A complex here has one central atom, and is given in its lowest form found, with whatever number of bound waters that has. Ions and ligands are crossed to fill series, so many of these species would really precipitate, polymerise or react further, or form too slowly to be seen, and none of that is considered.", "series": ["Exchange of hydroxide, oxide or water for C₂H₅NO₂, to give M(IV) with 2 × glycinate, at a net charge of 0", "Exchange of hydroxide, oxide or water for L, with a charge of 0, to give Zr(IV) with 2 × L, at a net charge of 0", "Exchange of hydroxide, oxide or water for C₂H₅NO₂, to give Zr(IV) with n × glycinate, at a net charge of 0", "Exchange of hydroxide, oxide or water for C₂H₅NO₂, to give Zr(IV) with 2 × glycinate, at a net charge of q"], "method": {"solvent": "There are two models of the water, both inside a continuum. The fuller one gives each solute 12 explicit outer waters, beyond any that are bound to its centre. The other has no outer waters. The continuum has no hydrogen bonds, and hydrates small or highly charged ions too weakly, so without outer waters a reaction that neutralises charge is often too favourable by many powers of ten.", "structures": "The learned potential OrbMol-v2, with a cheap continuum and corrections from DFT, searched the number of bound waters, the donors, the protons' places, the shape and the conformation. The lowest forms were then relaxed in B3LYP-D4 by PySCF, in C-PCM water with SMD's radii, with def2-SVP on H to F, def2-TZVP on heavier atoms (less the main groups' f functions), and diffuse functions on N, chalcogens and halogens. They were ranked by their free energy in ωB97M-V, the main method, less 8 kJ/mol for each bound water, which is our estimate of its gain from outer waters. The lowest was given outer waters, as were any close second and any likely form with one or two more bound waters, which may last only among outer ones. The lowest of those was then taken, by that method and the potential's vibrations, or by DFT's own where those were in doubt. It's used in every method. The model with no outer waters uses the form from which that cluster was begun, which needn't be its own lowest. Except under its clusters, a species is described below as it is with no outer waters.", "outer_waters": "The learned potential searched about 250 arrangements of the outer waters on that form, and B3LYP-D4 relaxed the whole of the likeliest cluster in which the solute keeps its protons and ligands. Its vibrations are from one-sided differences of DFT's forces, less the potential's estimate of their anharmonic error. A solute X has the chemical potential of X(H₂O)₁₂, less that of (H₂O)₁₂ at a twelfth of the liquid's concentration. One minimum so stands for the liquid's many arrangements. Bound waters may come off as it relaxes, which leaves more than 12 outer ones, and those further ones are subtracted at water's own chemical potential. The solute's conformation isn't searched again among the waters, so it may keep an inner hydrogen bond that they would really open. A free ligand, or an ion with only water's ligands, usually has the mean of two or three independent searches. Any CCSD(T) value with outer waters is ωB97M-V's, plus what CCSD(T) changes in the reaction without them, in which each proton is for this counted as H₃O⁺ less H₂O. There is none if a species has another form among the waters.", "free_energies": "All methods share the terms for nuclear motion: a rigid rotor with B3LYP-D4's unscaled harmonic vibrations, from differences of its forces, with Grimme's free-rotor entropy for modes under about 100 cm⁻¹. Small imaginary wavenumbers, which waters' nearly free turns often give, count as real. The terms include the spin's multiplicity and the symmetry number, which for a complex and its clusters is that of its donors on the nearest ideal polyhedron, halved if it's chiral and its ligand isn't. A linear complex has the whole molecule's, if that is larger. Other forms, conformers and orbital degeneracy aren't counted. Solutes are at 1 mol/L, and water is the pure liquid.", "stand_ins": "So it searched again, with a closed-shell element standing in for the centre, for the outer waters of [Zr(C₂H₄NO₂)(OH)₃(H₂O)], and for the outer waters of [Zr(C₂H₄NO₂)₂(OH)₂(H₂O)]. DFT relaxed both results with the real element, and the second was taken if it was clearly lower or a new form.", "energies": "Final energies are single points by PySCF, in the def2-TZVPD basis with density fitting, in SMD's continuum of water at 25 °C, with SMD18's radii for Br and I and at least 2 Å for each metal. Elements past Kr have def2's scalar-relativistic core potentials, and there is no other relativity, no spin–orbit coupling and no counterpoise correction. The second continuum is C-PCM, with 1.2 times the van der Waals radii (1.32 Å for H, and at least 2.4 Å for metals) and no surface tensions. The values in a vacuum are on the same structures. There most ions with two or more negative charges don't bind their last electrons, which only the basis holds in. CCSD(T) is a composite estimate of its basis limit in a vacuum, with ωB97M-V's solvation energy added: Hartree–Fock in quadruple zeta, MP2's correlation extrapolated from triple and quadruple zeta (both by PySCF), and Psi4's DLPNO-CCSD(T) less its local MP2 in triple zeta, with its normal cut-offs, but for a tight one on pairs and looser ones on triples. The bases are jun-cc-pV(n+d)Z for H, B to F and Al to Cl, cc-pwCVnZ for the d block, and aug-cc-pwCVnZ less its highest diffuse shell for the heavier p block, with core potentials from Cu on. The d block's outer cores and the heavier p block's d shells are correlated, and other cores are frozen. On 14 small reactions of ours, the local approximation was 0.014 eV (0.6% of their mean size) from canonical CCSD(T) on average, and at most 0.04 eV (3%), and bound every complex a little too weakly. ", "water": "With outer waters, a water molecule's chemical potential is the step from (H₂O)₁₂ to (H₂O)₁₃, by the means of about 16 searches of each. Without them, it's that of one molecule in the continuum, at 55.34 mol/L.", "properties": "Charges, spins and Wiberg's bond orders are of ωB97M-V's orbitals in SMD, in intrinsic atomic orbitals that are built on the free atoms' Hartree–Fock orbitals. The frontier levels are that calculation's too, where the lowest empty one is often a diffuse state, and the dipole is about the centre of mass.", "tests": "Of 464 species that were searched again with twice the starts, 13 came out over 14 kJ/mol lower with outer waters, which is 2.5 powers of ten in a constant, and 13 as much higher. The largest fall was 25 kJ/mol. Of 925 searches of outer waters on ions that had several, 1 ended over 25 kJ/mol above their middle one, or the lower of two. Such a stray is left out, but wouldn't be noticed in a complex with a ligand, which nearly always has only one. In 189 reactions with no outer waters, ωB97M-V/def2-QZVPPD was 2.9 kJ/mol from the main method on average (4.2% of their free energies' mean size). In 189 reactions with no outer waters, ωB97M-V by Psi4 was 0.9 kJ/mol from the main method on average (1.3% of their free energies' mean size).", "runs": "The runs below include those on rival forms, whose warnings needn't apply to the forms that are used."}, "results": [{"model": "with 12 outer waters", "equation": "[Zr(C₂H₄NO₂)(OH)₃(H₂O)] + C₂H₅NO₂ ⇌ [Zr(C₂H₄NO₂)₂(OH)₂(H₂O)₂]", "known_error": "We found too few measured constants of this sort to check it. As a rough guide, this is the check of our binding constants. Against 553 binding constants that were measured, or follow from measured constants, ωB97M-V's values with 12 outer waters were 2.5 powers of ten off on average (50% of their mean size), with a mean error of +1.8.", "scatter": "Independent searches of one solute's outer waters scatter by about 6 kJ/mol, which here is a standard deviation of about 1.5 in the value.", "log₁₀ K of exchange": {"ωB97M-V": 5.2, "PBE0-D3(BJ)": 1.8, "r²SCAN-D4": 3.1}, "agreement": "The 3 methods agree in sign, and span 3.4, or 65% of ωB97M-V's value. They share the structures and the model of the water, whose errors aren't in that spread."}, {"model": "with no outer waters", "equation": "[Zr(C₂H₄NO₂)(OH)₃(H₂O)] + C₂H₅NO₂ ⇌ [Zr(C₂H₄NO₂)₂(OH)₂(H₂O)] + H₂O", "known_error": "We found too few measured constants of this sort to check it. As a rough guide, this is the check of our binding constants. Against 553 binding constants that were measured, or follow from measured constants, ωB97M-V's values with no outer waters were 9.3 powers of ten off on average (185% of their mean size), with a mean error of +9.3.", "log₁₀ K of exchange": {"ωB97M-V": 3.6, "PBE0-D3(BJ)": 2.8, "r²SCAN-D4": 2.4, "LC-ωPBE-D3(BJ)": 3.2, "CCSD(T)": 3.8}, "agreement": "The 5 methods agree in sign, and span 1.4, or 39% of ωB97M-V's value. They share the structures and the model of the water, whose errors aren't in that spread.", "in_another_continuum": {"ωB97M-V in C-PCM": 5.3}}], "free_energy's_parts_kJ_per_mol": {"ωB97M-V energy in a vacuum": -193.8, "ωB97M-V SMD solvation": 138.1, "B3LYP-D4 nuclear motion, with spin and symmetry": 35.4, "total with no outer waters": -20.4, "ωB97M-V change to the model with outer waters": -9.3, "total with 12 outer waters": -29.6}, "species": [{"species": "[Zr(C₂H₄NO₂)(OH)₃(H₂O)]", "spin": "singlet", "coordination_number": 6, "shape": "distorted octahedral", "opposite_each_other": ["H₂O and OH", "OH and amine N of C₂H₄NO₂", "OH and carboxyl O of C₂H₄NO₂"], "bonds_to_the_centre": [{"donor": "carboxyl O of C₂H₄NO₂", "B3LYP-D4_lengths_Å": [2.161], "ωB97M-V_bond_orders": [0.47]}, {"donor": "amine N of C₂H₄NO₂", "B3LYP-D4_lengths_Å": [2.405], "ωB97M-V_bond_orders": [0.31]}, {"donor": "OH", "B3LYP-D4_lengths_Å": [1.996, 1.997, 2.009], "ωB97M-V_bond_orders": [0.89, 0.86, 0.85]}, {"donor": "H₂O", "B3LYP-D4_lengths_Å": [2.377], "ωB97M-V_bond_orders": [0.25]}], "ωB97M-V_charges_e": {"Zr": 1.71, "C₂H₄NO₂": -0.48, "OH, on average": -0.46, "H₂O": 0.16}, "most_positive_proton": {"on": "O", "ωB97M-V_charge_e": 0.436, "B3LYP-D4_bond_length_Å": 0.971}, "ωB97M-V_levels_eV": {"highest filled": -10.273, "lowest empty": 0.615}, "ωB97M-V_dipole_D": 12.74, "ωB97M-V_SMD_solvation_energy_kJ_per_mol": -177.3, "CCSD_T1_diagnostic": 0.0166, "B3LYP-D4_zero_point_energy_kJ_per_mol": 339.9, "symmetry_number": 0.5, "searched": {"relaxations by the learned potential": 704, "constitutions ranked by DFT": 114, "forms that DFT began to relax": 21}, "other_forms": [{"form": "[Zr(C₂H₄NO₂)(OH)₃(H₂O)₂]", "spin": "singlet", "shape": "capped octahedral", "donors": {"amine N of C₂H₄NO₂": 1, "carboxyl O of C₂H₄NO₂": 1, "OH": 3, "H₂O": 2}, "free_energy_above_it_with_no_outer_waters_kJ_per_mol": {"ωB97M-V": 11.6, "PBE0-D3(BJ)": 18.2, "r²SCAN-D4": 11.1, "LC-ωPBE-D3(BJ)": 18.8}}, {"form": "[Zr(C₂H₅NO₂)(OH)₄(H₂O)]", "spin": "singlet", "shape": "octahedral", "donors": {"carboxyl O of C₂H₅NO₂": 1, "OH": 4, "H₂O": 1}, "the_ligands'_movable_protons_are_on": {"amine N": 1}, "free_energy_above_it_with_no_outer_waters_kJ_per_mol": {"ωB97M-V": 21.9, "PBE0-D3(BJ)": 20.4, "r²SCAN-D4": 12.1, "LC-ωPBE-D3(BJ)": 23.7}}], "forms_compared_with_outer_waters": {"about": "Each is from its own search, and as DFT left it. Their free energies are by ωB97M-V and the learned potential's vibrations, and are unsure by about 10 kJ/mol. ", "forms": [{"form": "[Zr(C₂H₄NO₂)(OH)₃(H₂O)]", "spin": "singlet", "shape": "octahedral", "donors": {"amine N of C₂H₄NO₂": 1, "carboxyl O of C₂H₄NO₂": 1, "OH": 3, "H₂O": 1}, "free_energy_kJ_per_mol": 0}, {"form": "[Zr(C₂H₄NO₂)(OH)₃(H₂O)₂]", "spin": "singlet", "shape": "capped trigonal prismatic", "donors": {"amine N of C₂H₄NO₂": 1, "carboxyl O of C₂H₄NO₂": 1, "OH": 3, "H₂O": 2}, "free_energy_kJ_per_mol": 5}]}, "its_clusters_with_outer_waters": [{"hydrogen_bonds_given_to_the_outer_waters": 6, "hydrogen_bonds_taken_from_them": 7, "ωB97M-V_charge_on_them_e": -0.1, "B3LYP-D4_bonds_to_the_centre_Å": {"carboxyl O of C₂H₄NO₂": [2.192], "amine N of C₂H₄NO₂": [2.39], "OH": [2.009, 2.013, 2.015], "H₂O": [2.338]}, "ωB97M-V_chemical_potential_less_that_with_no_outer_waters_kJ_per_mol": -4.2}]}, {"species": "C₂H₅NO₂", "spin": "singlet", "the_ligands'_movable_protons_are_on": {"amine N": 1}, "most_positive_proton": {"on": "N", "ωB97M-V_charge_e": 0.39, "B3LYP-D4_bond_length_Å": 1.029}, "ωB97M-V_most_negative_donor's_charge_e": -0.76, "ωB97M-V_levels_eV": {"highest filled": -9.966, "lowest empty": 1.012}, "ωB97M-V_dipole_D": 15.44, "ωB97M-V_SMD_solvation_energy_kJ_per_mol": -195.6, "CCSD_T1_diagnostic": 0.016, "B3LYP-D4_zero_point_energy_kJ_per_mol": 213.5, "symmetry_number": 1, "searched": {"relaxations by the learned potential": 264, "constitutions ranked by DFT": 4, "forms that DFT began to relax": 11}, "its_clusters_with_outer_waters": [{"hydrogen_bonds_given_to_the_outer_waters": 3, "hydrogen_bonds_taken_from_them": 3, "ωB97M-V_charge_on_them_e": -0.06, "ωB97M-V_chemical_potential_less_that_with_no_outer_waters_kJ_per_mol": -8.4}, {"hydrogen_bonds_given_to_the_outer_waters": 2, "hydrogen_bonds_taken_from_them": 3, "ωB97M-V_charge_on_them_e": -0.11, "ωB97M-V_chemical_potential_less_that_with_no_outer_waters_kJ_per_mol": -5.4}, {"hydrogen_bonds_given_to_the_outer_waters": 3, "hydrogen_bonds_taken_from_them": 5, "ωB97M-V_charge_on_them_e": -0.12, "ωB97M-V_chemical_potential_less_that_with_no_outer_waters_kJ_per_mol": -6.4}]}, {"species": "[Zr(C₂H₄NO₂)₂(OH)₂(H₂O)]", "spin": "singlet", "coordination_number": 7, "shape": "capped octahedral", "opposite_each_other": ["OH and amine N of C₂H₄NO₂"], "bonds_to_the_centre": [{"donor": "carboxyl O of C₂H₄NO₂", "B3LYP-D4_lengths_Å": [2.157, 2.195], "ωB97M-V_bond_orders": [0.5, 0.45]}, {"donor": "amine N of C₂H₄NO₂", "B3LYP-D4_lengths_Å": [2.393, 2.393], "ωB97M-V_bond_orders": [0.36, 0.34]}, {"donor": "OH", "B3LYP-D4_lengths_Å": [2.017, 2.023], "ωB97M-V_bond_orders": [0.83, 0.82]}, {"donor": "H₂O", "B3LYP-D4_lengths_Å": [2.365], "ωB97M-V_bond_orders": [0.29]}], "ωB97M-V_charges_e": {"Zr": 1.71, "C₂H₄NO₂, on average": -0.46, "H₂O": 0.17, "OH, on average": -0.48}, "most_positive_proton": {"on": "O", "ωB97M-V_charge_e": 0.435, "B3LYP-D4_bond_length_Å": 0.971}, "ωB97M-V_levels_eV": {"highest filled": -10.21, "lowest empty": 0.646}, "ωB97M-V_dipole_D": 16.12, "ωB97M-V_SMD_solvation_energy_kJ_per_mol": -204.0, "CCSD_T1_diagnostic": 0.0163, "B3LYP-D4_zero_point_energy_kJ_per_mol": 500.5, "symmetry_number": 0.5, "searched": {"relaxations by the learned potential": 264, "constitutions ranked by DFT": 32, "forms that DFT began to relax": 9}, "other_forms": [{"form": "[Zr(C₂H₄NO₂)(C₂H₅NO₂)(OH)₃]", "spin": "singlet", "shape": "octahedral", "donors": {"amine N of C₂H₄NO₂": 1, "carboxyl O of C₂H₄NO₂": 1, "carboxyl O of C₂H₅NO₂": 1, "OH": 3}, "the_ligands'_movable_protons_are_on": {"amine N": 1}, "free_energy_above_it_with_no_outer_waters_kJ_per_mol": {"ωB97M-V": 5.2, "PBE0-D3(BJ)": -1.6, "r²SCAN-D4": -1.8, "LC-ωPBE-D3(BJ)": 0.2}}, {"form": "[Zr(C₂H₄NO₂)(C₂H₅NO₂)(OH)₃(H₂O)]", "spin": "singlet", "shape": "octahedral", "donors": {"carboxyl O of C₂H₅NO₂": 1, "carboxyl O of C₂H₄NO₂": 1, "OH": 3, "H₂O": 1}, "the_ligands'_movable_protons_are_on": {"amine N": 1}, "free_energy_above_it_with_no_outer_waters_kJ_per_mol": {"ωB97M-V": 14.1, "PBE0-D3(BJ)": 5.2, "r²SCAN-D4": -1.7, "LC-ωPBE-D3(BJ)": 14.1}}], "B3LYP-D4_harmonic_wavenumbers_cm⁻¹": "42 47 71 88 91 117 123 150 168 173 180 192 205 221 242 257 268 289 308 318 326 406 408 413 485 504 507 525 562 570 575 585 594 598 608 718 721 922 926 938 942 1060 1068 1079 1084 1158 1164 1308 1315 1333 1346 1379 1384 1425 1428 1575 1585 1586 1646 1669 3070 3075 3128 3131 3485 3488 3556 3557 3746 3816 3822 3824", "B3LYP-D4_atoms_Å": "Zr 0.000 0.000 0.000; N -1.866 -0.950 -1.159; C -3.134 -0.805 -0.426; C -2.883 -0.592 1.064; O -1.674 -0.283 1.391; O -3.815 -0.690 1.872; H -1.652 -1.940 -1.300; H -1.941 -0.539 -2.092; H -3.802 -1.667 -0.566; H -3.667 0.088 -0.788; N 1.446 1.818 -0.578; C 0.785 3.120 -0.423; C -0.714 2.959 -0.643; O -1.149 1.741 -0.546; O -1.437 3.933 -0.863; H 2.308 1.777 -0.031; H 1.713 1.671 -1.554; H 1.184 3.889 -1.100; H 0.921 3.479 0.610; O 0.053 -2.293 0.575; O 1.119 0.192 1.675; O 1.045 -0.770 -1.543; H -0.281 -2.496 1.464; H 0.929 -2.709 0.521; H 0.914 -0.315 2.473; H 0.915 -1.660 -1.901", "forms_compared_with_outer_waters": {"about": "Each is from its own search, and as DFT left it. Their free energies are by ωB97M-V and the learned potential's vibrations, and are unsure by about 10 kJ/mol. ", "forms": [{"form": "[Zr(C₂H₄NO₂)₂(OH)₂(H₂O)₂]", "spin": "singlet", "shape": "dodecahedral", "donors": {"amine N of C₂H₄NO₂": 2, "carboxyl O of C₂H₄NO₂": 2, "H₂O": 2, "OH": 2}, "free_energy_kJ_per_mol": 0}, {"form": "[Zr(C₂H₄NO₂)₂(OH)₂(H₂O)]", "spin": "singlet", "shape": "pentagonal bipyramidal", "donors": {"amine N of C₂H₄NO₂": 2, "carboxyl O of C₂H₄NO₂": 2, "H₂O": 1, "OH": 2}, "free_energy_kJ_per_mol": 12}, {"form": "[Zr(C₂H₄NO₂)(C₂H₅NO₂)(OH)₃]", "spin": "singlet", "shape": "octahedral", "donors": {"amine N of C₂H₄NO₂": 1, "carboxyl O of C₂H₄NO₂": 1, "carboxyl O of C₂H₅NO₂": 1, "OH": 3}, "the_ligands'_movable_protons_are_on": {"amine N": 1}, "free_energy_kJ_per_mol": 13}, {"form": "[Zr(C₂H₄NO₂)(C₂H₅NO₂)(OH)₃(H₂O)]", "spin": "singlet", "shape": "octahedral", "donors": {"carboxyl O of C₂H₅NO₂": 1, "carboxyl O of C₂H₄NO₂": 1, "OH": 3, "H₂O": 1}, "the_ligands'_movable_protons_are_on": {"amine N": 1}, "free_energy_kJ_per_mol": 29}]}, "its_clusters_with_outer_waters": [{"its_form_in_this_cluster": {"form": "[Zr(C₂H₄NO₂)₂(OH)₂(H₂O)₂]", "spin": "singlet", "shape": "dodecahedral", "donors": {"amine N of C₂H₄NO₂": 2, "carboxyl O of C₂H₄NO₂": 2, "H₂O": 2, "OH": 2}}, "hydrogen_bonds_given_to_the_outer_waters": 5, "hydrogen_bonds_taken_from_them": 6, "ωB97M-V_charge_on_them_e": -0.11, "B3LYP-D4_bonds_to_the_centre_Å": {"carboxyl O of C₂H₄NO₂": [2.17, 2.189], "amine N of C₂H₄NO₂": [2.406, 2.412], "OH": [2.087, 2.119], "H₂O": [2.347, 2.381]}, "ωB97M-V_chemical_potential_less_that_with_no_outer_waters_kJ_per_mol": -29.3}], "the_first_cluster's_B3LYP-D4_atoms_Å": "Zr 0.000 0.000 0.000; N -1.675 -0.869 -1.502; C -2.961 -1.114 -0.843; C -2.766 -1.346 0.647; O -1.630 -0.938 1.119; O -3.651 -1.854 1.340; H -1.304 -1.742 -1.879; H -1.800 -0.221 -2.287; H -3.512 -1.961 -1.277; H -3.599 -0.222 -0.941; N 1.217 2.066 -0.197; C 0.378 3.248 -0.441; C -1.079 2.862 -0.655; O -1.358 1.612 -0.516; O -1.919 3.726 -0.939; H 1.755 2.191 0.659; H 1.894 1.947 -0.951; H 0.719 3.811 -1.322; H 0.415 3.932 0.418; O 0.351 -2.308 -0.236; O 1.691 -0.413 1.209; O 1.010 -0.088 -1.825; H 0.171 -2.846 0.579; H 1.266 -2.558 -0.530; H 2.033 -1.307 1.071; H 0.873 -0.881 -2.363; O -0.311 1.274 1.987; H 0.056 0.809 2.770; H -1.272 1.447 2.194; O -2.261 1.313 -3.660; H -1.304 1.557 -3.665; H -2.657 1.909 -3.007; O 3.699 3.380 1.935; H 4.365 3.560 2.616; H 3.883 2.456 1.634; O 2.896 -2.888 -0.997; H 3.303 -2.003 -1.179; H 3.412 -3.258 -0.265; O -2.872 1.730 2.636; H -3.029 1.069 3.356; H -3.453 1.455 1.911; O 3.718 -0.322 -1.589; H 2.751 -0.133 -1.691; H 3.959 0.105 -0.740; O -0.130 -3.799 1.994; H 0.681 -4.205 2.337; H -0.423 -3.176 2.698; O 1.123 3.573 3.034; H 2.022 3.486 2.646; H 0.608 2.850 2.628; O 0.437 1.871 -3.580; H 0.703 1.152 -2.944; H 0.894 1.662 -4.408; O -1.098 -1.749 3.651; H -1.324 -1.396 2.754; H -0.284 -1.258 3.893; O -3.146 -0.149 4.623; H -2.920 0.210 5.494; H -2.408 -0.765 4.397; O 4.049 0.811 1.017; H 3.163 0.370 1.166; H 4.682 0.308 1.552; O 1.200 -0.197 3.798; H 1.846 0.321 4.300; H 1.566 -0.312 2.877"}], "run_times": ["a search by a learned potential (OrbMol-v2, with a cheap continuum), with single points by B3LYP-D4 in C-PCM water in PySCF, 5 runs (3 to 28 atoms): 18 to 576 s each on 8 vCPUs (AMD EPYC, Intel Xeon).", "relaxation of the likeliest forms by B3LYP-D4 in C-PCM water, in PySCF, 4 runs (22 to 25 atoms): 81 to 771 s each on 8 vCPUs (AMD EPYC, Intel Xeon).", "a search by a learned potential (OrbMol-v2, with a cheap continuum), with single points and forces by B3LYP-D4 in C-PCM water in PySCF, 2 runs (28 atoms): 943 to 1,151 s each on 8 vCPUs (AMD EPYC).", "relaxation of the likeliest forms by B3LYP-D4 in C-PCM water, in PySCF, 3 runs (3 to 10 atoms): 17 to 198 s each on 4 vCPUs (AMD EPYC).", "vibrations by B3LYP-D4 in C-PCM water, in PySCF, 2 runs (3 to 10 atoms): 5 to 87 s each on 4 vCPUs (AMD EPYC).", "def2-TZVPD single points in PySCF, in four functionals in SMD water, and in ωB97M-V also in C-PCM and a vacuum, 10 runs (3 to 25 atoms): 11 to 1,154 s each on 4 vCPUs (AMD EPYC, Intel Xeon).", "vibrations by B3LYP-D4 in C-PCM water, in PySCF, 6 runs (19 to 29 atoms): 463 to 1,685 s each on 16 vCPUs (AMD EPYC, Intel Xeon).", "a search for forms with more bound waters by a learned potential (OrbMol-v2, with a cheap continuum), with single points by B3LYP-D4 in C-PCM water in PySCF, 2 runs (25 to 29 atoms): 64 to 68 s each on 8 vCPUs (Intel Xeon).", "a search of outer waters by a learned potential (OrbMol-v2, with a cheap continuum), 9 runs (46 to 65 atoms): 730 to 1,663 s each on 32 vCPUs (AMD EPYC, Intel Xeon).", "relaxation with outer waters by B3LYP-D4 in C-PCM water, in PySCF, 7 runs (46 to 58 atoms): 357 to 1,174 s each on 16 vCPUs (AMD EPYC, Intel Xeon).", "a search of outer waters by a learned potential (OrbMol-v2, with a cheap continuum), with a closed-shell stand-in for the centre, 6 runs (55 to 65 atoms): 1,399 to 2,796 s each on 32 vCPUs (AMD EPYC, Intel Xeon).", "def2-TZVPD single points in PySCF, in three functionals in SMD water, 6 runs (55 to 65 atoms): 727 to 1,612 s each on 32 vCPUs (AMD EPYC, Intel Xeon).", "vibrations with outer waters by B3LYP-D4 in C-PCM water, in PySCF, 9 runs (46 to 65 atoms): 1,447 to 5,520 s each on 32 vCPUs (AMD EPYC, Intel Xeon).", "def2-TZVPD single points in PySCF, in three functionals in SMD water, 3 runs (46 atoms): 569 to 579 s each on 16 vCPUs (AMD EPYC).", "a search by a learned potential (OrbMol-v2, with a cheap continuum), with single points and forces by B3LYP-D4 in C-PCM water in PySCF (35 atoms): 1,218 s on 16 vCPUs (AMD EPYC).", "relaxation of the likeliest forms by B3LYP-D4 in C-PCM water, in PySCF (29 atoms): 919 s on 16 vCPUs (AMD EPYC).", "def2-TZVPD single points in PySCF, in four functionals in SMD water, and in ωB97M-V also in C-PCM and a vacuum, 4 runs (26 to 29 atoms): 771 to 978 s each on 8 vCPUs (AMD EPYC, Intel Xeon).", "relaxation with outer waters by B3LYP-D4 in C-PCM water, in PySCF, 8 runs (62 to 65 atoms): 918 to 4,104 s each on 32 vCPUs (AMD EPYC, Intel Xeon)."]}